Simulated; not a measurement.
{"formula": "ZnAl2Cl8", "space_group": "C2/m", "property": "electric field gradients and quadrupole couplings", "method": {"name": "r²SCAN+rVV10", "program": "dft", "known_error": "In our tests on 74 crystals, 83 quadrupole couplings of various elements lay typically 10% from the measured ones, and within 25% four times in five, though small ones can be far off."}, "notes": ["The gradients are for atoms at rest. Vzz is the tensor's principal value of largest size. A coupling is the size of eQVzz/h, for the isotope's tabulated quadrupole moment Q (Stone, IAEA, INDC(NDS)-0833, 2021). A site's number counts its element's sites in the structure's order.", "The remaining notes are on the crystal's structure and ground state.", "The gap of a halide in r²SCAN+rVV10 is typically 25 to 35% too narrow, by our tests."], "caution": "The crystal's structure or ground state is in some doubt; see the notes after the results.", "structure": {"cell": {"a": 12.563, "b": 7.513, "c": 5.877, "beta": 92.57}, "sites": [["Zn", "2a", 0, 0, 0], ["Al", "4i", 0.1762, 0, 0.6272], ["Cl", "4i", 0.1674, 0, 0.2596], ["Cl", "4i", 0.3376, 0, 0.7325], ["Cl", "8j", 0.0858, 0.22, 0.7651]], "relaxed_in": "r²SCAN+rVV10", "starting_structure": "a calculated one from the Alexandria database"}, "values": {"sites": {"Zn": {"Vzz_1e21_V_per_m2": 2.99, "asymmetry": 0.25, "isotope": "67Zn", "quadrupole_coupling_size_MHz": 8.83, "highest_NQR_line_MHz": 2.62}, "Al": {"Vzz_1e21_V_per_m2": -1.78, "asymmetry": 0.64, "isotope": "27Al", "quadrupole_coupling_size_MHz": 6.33, "highest_NQR_line_MHz": 1.78}, "Cl1": {"Vzz_1e21_V_per_m2": 13.1, "asymmetry": 0.46, "Vzz_axis": "at 12° to its shortest bond (to Al)", "isotope": "35Cl", "quadrupole_coupling_size_MHz": 26.0, "highest_NQR_line_MHz": 13.4}, "Cl2": {"Vzz_1e21_V_per_m2": 13.0, "asymmetry": 0.08, "Vzz_axis": "towards a neighbouring Al", "isotope": "35Cl", "quadrupole_coupling_size_MHz": 25.6, "highest_NQR_line_MHz": 12.8}, "Cl3": {"Vzz_1e21_V_per_m2": -11.3, "asymmetry": 0.56, "Vzz_axis": "at 90° to its shortest bond (to Al)", "isotope": "35Cl", "quadrupole_coupling_size_MHz": 22.3, "highest_NQR_line_MHz": 11.7}}}, "ground_state": {"method": "r²SCAN+rVV10", "program": "dft", "energy_above_hull_meV_per_atom": 39, "magnetic_order": "none"}, "notes_on_the_results": {"notes": ["By Löwdin's projections, Cl1's p orbital along the axis of Vzz holds 1.70 electrons, and the two across it 1.90 each on average; Cl2's p orbital along the axis of Vzz holds 1.69 electrons, and the two across it 1.90 each on average; Cl3's p orbital along the axis of Vzz holds 1.92 electrons, and the two across it 1.77 each on average. These counts move charge from anions to cations, so they compare only between sites with like neighbours, and to about 0.03 electron. In our tests such counts followed large changes of a gradient, but not always those of about 10%.", "The remaining notes are on the crystal's structure and ground state.", "The crystal's relaxation moved far from the starting structure.", "Another structure of this formula, one built by analogy with a form of MgAl₂Cl₈, in space group C2/c, lies 6 meV per atom below the crystal."]}, "run_times": {"this_property": ["r²SCAN+rVV10 single point with electric field gradients (11 atoms, 150 k-points): 10 s on 16 vCPUs (Intel Xeon).", "r²SCAN+rVV10 single point (11 atoms, 150 k-points): 10 s on 16 vCPUs (Intel Xeon).", "Together these used 5.3 vCPU-minutes."]}}